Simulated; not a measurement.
{"formula": "ZnCoF5", "space_group": "P-1", "property": "refractive index and optical absorption", "method": {"name": "r²SCAN+U by independent particles, moved to HSE06's gap, without excitons, local fields, phonons or spin–orbit coupling", "program": "dft", "known_error": "We have no test on magnets, and in our tests on 54 other crystals with direct gaps over 1.2 eV, it missed the refractive index measured below the gap by 3% on average."}, "notes": ["In a magnet one shift for all transitions is crude, and those within an ion's own shell, which colour many such crystals, are missing.", "The onsets share the error of HSE06's gap. In our tests on 44 magnetic insulators of 3d metals, HSE06 missed the measured gap, mostly an edge of absorption, by 0.7 eV on average, and was usually too wide.", "The remaining notes are on the crystal's structure and ground state.", "In our tests on five chlorides and bromides, the gap in r²SCAN with a U was up to 1.5 eV too narrow. We have tested no fluoride, whose gap may be several eV too narrow.", "r²SCAN+U can choose the wrong magnetic order, or give one to a crystal that really has none."], "values": {"refractive_index_at_long_wavelengths": 1.6, "electronic_permittivity": 2.57, "refractive_index_at_589_nm": 1.63, "refractive_index_at_589_nm_by_polarisation": {"at 51° from c": 1.54, "at 48° from a": 1.6, "at 44° from b": 1.75}, "birefringence_at_long_wavelengths": 0.179, "birefringence_at_589_nm": 0.209, "abbe_number": 25, "onset_of_direct_absorption_at_1_per_μm_eV": 4.17, "onset_above_band_gap_eV": 0.48, "onset_of_direct_absorption_at_10_per_μm_eV": 4.83, "direct_absorption_at_589_nm_per_μm": 0, "efficiency_of_an_ideal_solar_cell_0.5_μm_thick_by_direct_absorption_percent": 0.0}, "structure": {"cell": {"a": 5.132, "b": 5.308, "c": 7.204, "alpha": 109.78, "beta": 96.46, "gamma": 107.99}, "sites": [["Zn", "2i", 0.4652, 0.2374, 0.7644], ["Co", "1a", 0, 0, 0], ["Co", "1g", 0, 0.5, 0.5], ["F", "2i", 0.1142, 0.8728, 0.7407], ["F", "2i", 0.1798, 0.3608, 0.6521], ["F", "2i", 0.2717, 0.9059, 0.1204], ["F", "2i", 0.292, 0.3539, 0.0372], ["F", "2i", 0.3482, 0.7125, 0.4508]], "relaxed_in": "r²SCAN+U (U = 2.3 eV on Co)", "starting_structure": "a calculated one from the Alexandria database"}, "ground_state": {"method": "r²SCAN+U", "program": "dft", "energy_above_hull_meV_per_atom": 33, "magnetic_order": "antiferromagnetic"}, "notes_on_the_results": {"notes": ["Every transition is moved up by 1.74 eV, which makes the least direct gap 3.69 eV, as in HSE06. That is also its band gap.", "The transition across r²SCAN+U's least direct gap is forbidden or nearly so: its Kane energy 2|p|²/m is under 0.01 eV. No transition at that point up to 3.0 eV higher has a mean Kane energy of 1 eV.", "Direct absorption that is under 1 per μm, but can still matter in a thick piece, begins at the least direct gap of 3.69 eV.", "Some polarisation reaches 1 per μm at 4.11 eV, and at 4.61 eV all of them do, a spread of 0.50 eV. The first polarisation lies at 10° from a and the last at 47° from c, 76° apart. In between, the strongest absorption falls back to 1.7 per μm, at 4.37 eV.", "Up to 11 eV, the mean ε₂, smoothed by 0.1 eV, has peaks of 3.3 at 5.4 eV, 1.0 at 9.0 eV and 1.1 at 9.9 eV."]}, "run_times": {"this_property": ["HSE06 single point with band energies (28 atoms, 24 k-points, bands at 4 k-points, spin-polarised): 75 s on 16 vCPUs (AMD EPYC).", "r²SCAN+U single point with independent-particle optics (28 atoms, 120 k-points, 225 bands, k·p interpolation between the k-points, spin-polarised): 2.5 min on 16 vCPUs (AMD EPYC).", "r²SCAN+U single point with independent-particle optics (28 atoms, 120 k-points, 1 k-point for the optics, 59 empty bands, spin-polarised): 1.9 min on 16 vCPUs (AMD EPYC).", "Together these used 90 vCPU-minutes."]}}